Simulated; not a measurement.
{"formula": "CsRb2AgS2", "space_group": "Pnnm", "property": "refractive index and optical absorption", "method": {"name": "r²SCAN+rVV10 by independent particles, moved to HSE06's gap, without excitons, local fields, phonons or spin–orbit coupling", "program": "dft", "known_error": "In our tests on 54 crystals with direct gaps over 1.2 eV, it missed the refractive index measured below the gap by 3% on average, while Abbe numbers were about a quarter too high, and absorption near the edge was often only half the measured."}, "notes": ["The onsets share the error of HSE06's gap. In our tests on 80 compounds of Cu or Ag, HSE06 missed the measured gap by 0.35 eV on average, and was usually too narrow.", "The remaining notes are on the crystal's structure and ground state.", "r²SCAN+rVV10 puts Cu's and Ag's filled d levels too high, so such a compound's gap is typically 0.6 to 1.1 eV too narrow, and can close."], "values": {"refractive_index_at_long_wavelengths": 1.95, "electronic_permittivity": 3.81, "refractive_index_at_589_nm": 2.04, "refractive_index_at_589_nm_by_polarisation": {"along a": 2.14, "along b": 2.01, "along c": 1.95}, "birefringence_at_long_wavelengths": 0.151, "birefringence_at_589_nm": 0.185, "abbe_number": 15, "onset_of_direct_absorption_at_1_per_μm_eV": 3.76, "onset_above_band_gap_eV": 0.45, "onset_of_direct_absorption_at_10_per_μm_eV": 3.96, "direct_absorption_at_589_nm_per_μm": 0, "efficiency_of_an_ideal_solar_cell_0.5_μm_thick_by_direct_absorption_percent": 0.4}, "structure": {"cell": {"a": 8.245, "b": 8.242, "c": 5.927}, "sites": [["Cs", "2a", 0, 0, 0], ["Rb", "4g", 0.3844, 0.2396, 0], ["Ag", "2c", 0, 0.5, 0], ["S", "4g", 0.2541, 0.6257, 0]], "relaxed_in": "r²SCAN+rVV10", "starting_structure": "a calculated one from the Alexandria database"}, "ground_state": {"method": "r²SCAN+rVV10", "program": "dft", "energy_above_hull_meV_per_atom": 0, "magnetic_order": "none"}, "notes_on_the_results": {"notes": ["Every transition is moved up by 0.64 eV, which makes the least direct gap 3.48 eV, as in HSE06. The band gap in HSE06 is 3.31 eV, and without phonons nothing is absorbed between the two.", "The transition across r²SCAN+rVV10's least direct gap, at Γ, is forbidden or nearly so: its Kane energy 2|p|²/m is under 0.01 eV. The first transition at that point whose mean Kane energy is 1 eV or more lies 0.43 eV higher.", "The polarisations' onsets lie close together: their spread, from where one reaches 1 per μm to where all do, is 0.07 eV.", "Up to 10 eV, the mean ε₂, smoothed by 0.1 eV, has a peak of 5.4 at 5.9 eV."]}, "run_times": {"this_property": ["HSE06 single point with band energies (12 atoms, 36 k-points, bands at 7 k-points): 20 s on 16 vCPUs (Intel Xeon).", "r²SCAN+rVV10 single point with independent-particle optics (12 atoms, 54 k-points, 128 bands, k·p interpolation between the k-points): 1.7 min on 4 vCPUs (Intel Xeon).", "r²SCAN+rVV10 single point with independent-particle optics (12 atoms, 54 k-points, 1 k-point for the optics, 29 empty bands): 57 s on 4 vCPUs (Intel Xeon).", "Together these used 16 vCPU-minutes."]}}